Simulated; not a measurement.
{"series": "The ions of Fe(CO)2(NO)ₙ, in the gas", "what_changes": "the number of NO ligands, n", "about": "These values are gathered from the members' own records, and the series may have further members that aren't given here. A pair of members is compared in the methods that have both. The methods disagree on it if two put it in opposite orders, each by more than any stated margin, and it's otherwise too close to tell if one is within that margin. Signs are counted likewise. A percentage is null where the mean size is within the margin. Agreement between methods doesn't show that they're right.", "quantities": [{"quantity": "the vertical ionisation energy, in eV", "methods_and_checks": ["Single points in PySCF, in a triple-zeta basis with diffuse functions (quadruple zeta for CCSD(T)), on ωB97X-D3(BJ) structures, with a shared spin–orbit shift and, unless the value is vertical, zero-point energy. A member may never have been made. The check that follows covers only the members that are marked as within it. On 24 measured vertical ionisation energies of transition metals' compounds (d⁰ and d¹⁰ halides and oxides, metallocenes and two carbonyls), ωB97M-V is off by a mean of 0.22 eV (2.3%), which passes the limit of 5% that was set beforehand, as do its trends."], "members": [{"member": "Fe(CO)2", "note": "CCSD(T) is unsure, since its triples move it by 0.60 eV for this value. In the reference determinant of CCSD(T), Fe(CO)2 is a mixture of spins (⟨S²⟩ is 2.26, against 2.00 for a pure triplet), which makes CCSD(T) and B2GP-PLYP-D3(BJ) less sure.", "ωB97M-V": 6.58, "PBE0-D3(BJ)": 6.55, "r²SCAN-D4": 6.66, "B2GP-PLYP-D3(BJ)": 6.94, "CCSD(T)": 6.75}, {"member": "Fe(CO)2(NO)", "note": "In ωB97M-V, Fe(CO)2(NO)⁺ at the neutral's structure is a mixture of spins (⟨S²⟩ is 2.86, against 2.00 for a pure triplet), and no energy is corrected for that. In ωB97M-V, Fe(CO)2(NO) is a mixture of spins (⟨S²⟩ is 1.94, against 0.75 for a pure doublet), and no energy is corrected for that.", "ωB97M-V": 7.64, "PBE0-D3(BJ)": 7.79, "r²SCAN-D4": 8.0, "B2GP-PLYP-D3(BJ)": 7.72, "CCSD(T)": 7.63}, {"member": "Fe(CO)2(NO)2", "note": "In ωB97M-V, Fe(CO)2(NO)2⁺ at the neutral's structure is a mixture of spins (⟨S²⟩ is 2.23, against 0.75 for a pure doublet), and no energy is corrected for that. In ωB97M-V, Fe(CO)2(NO)2 is a mixture of spins (⟨S²⟩ is 1.84, against 0.00 for a pure singlet), and no energy is corrected for that.", "ωB97M-V": 8.04, "PBE0-D3(BJ)": 8.14, "r²SCAN-D4": 8.34, "B2GP-PLYP-D3(BJ)": 7.87}], "agreement": {"margin": 0.05, "all methods": {"on_each_member's_sign": {"agree": 3, "disagree": 0}, "on_each_pair's_order": {"agree": 3, "disagree": 0}}, "PBE0-D3(BJ) against ωB97M-V": {"on_each_member's_sign": {"agree": 3, "disagree": 0}, "on_each_pair's_order": {"agree": 3, "disagree": 0}, "mean_difference": 0.0733, "mean_absolute_difference_as_percent_of_the_mean_size": 1.3, "mean_absolute_difference_in_changes_between_members_as_percent_of_their_mean_size": 12.3}, "r²SCAN-D4 against ωB97M-V": {"on_each_member's_sign": {"agree": 3, "disagree": 0}, "on_each_pair's_order": {"agree": 3, "disagree": 0}, "mean_difference": 0.247, "mean_absolute_difference_as_percent_of_the_mean_size": 3.3, "mean_absolute_difference_in_changes_between_members_as_percent_of_their_mean_size": 19.2}, "B2GP-PLYP-D3(BJ) against ωB97M-V": {"on_each_member's_sign": {"agree": 3, "disagree": 0}, "on_each_pair's_order": {"agree": 3, "disagree": 0}, "mean_difference": 0.09, "mean_absolute_difference_as_percent_of_the_mean_size": 2.7, "mean_absolute_difference_in_changes_between_members_as_percent_of_their_mean_size": 36.3}, "CCSD(T) against ωB97M-V": {"on_each_member's_sign": {"agree": 2, "disagree": 0}, "on_each_pair's_order": {"agree": 1, "disagree": 0}, "mean_difference": 0.08, "mean_absolute_difference_as_percent_of_the_mean_size": 1.3, "mean_absolute_difference_in_changes_between_members_as_percent_of_their_mean_size": 17.0}}}, {"quantity": "the adiabatic ionisation energy, in eV", "methods_and_checks": ["Single points in PySCF, in a triple-zeta basis with diffuse functions (quadruple zeta for CCSD(T)), on ωB97X-D3(BJ) structures, with a shared spin–orbit shift and, unless the value is vertical, zero-point energy. A member may never have been made. Each ion has the lowest form that any start reached. Other isomers weren't searched for, and may lie lower. The check that follows covers only the members that are marked as within it. On 23 measured adiabatic ionisation energies of transition metals' compounds (small oxides, carbonyls, Cp compounds and three monofluorides), ωB97M-V is off by a mean of 0.22 eV (2.9%), which passes the limit of 5% that was set beforehand, as do its trends."], "members": [{"member": "Fe(CO)2", "note": "It's within the check. ωB97M-V is 0.37 eV from CCSD(T) for this value, so the main value is unsure. CCSD(T) is unsure, since its triples move it by 0.73 eV for this value. Its own record has more doubts.", "ωB97M-V": 6.28, "PBE0-D3(BJ)": 6.41, "r²SCAN-D4": 6.64, "B2GP-PLYP-D3(BJ)": 6.83, "CCSD(T)": 6.65}, {"member": "Fe(CO)2(NO)", "note": "In ωB97M-V, Fe(CO)2(NO) is a mixture of spins (⟨S²⟩ is 1.94, against 0.75 for a pure doublet), and no energy is corrected for that. In ωB97M-V, Fe(CO)2(NO)⁺ is a mixture of spins (⟨S²⟩ is 2.94, against 2.00 for a pure triplet), and no energy is corrected for that.", "ωB97M-V": 7.09, "PBE0-D3(BJ)": 7.28, "r²SCAN-D4": 7.69, "B2GP-PLYP-D3(BJ)": 7.19, "CCSD(T)": 7.2}, {"member": "Fe(CO)2(NO)2", "note": "In ωB97M-V, Fe(CO)2(NO)2 is a mixture of spins (⟨S²⟩ is 1.84, against 0.00 for a pure singlet), and no energy is corrected for that. In ωB97M-V, Fe(CO)2(NO)2⁺ is a mixture of spins (⟨S²⟩ is 2.38, against 0.75 for a pure doublet), and no energy is corrected for that.", "ωB97M-V": 7.58, "PBE0-D3(BJ)": 7.8, "r²SCAN-D4": 8.27, "B2GP-PLYP-D3(BJ)": 7.42}], "agreement": {"margin": 0.05, "all methods": {"on_each_member's_sign": {"agree": 3, "disagree": 0}, "on_each_pair's_order": {"agree": 3, "disagree": 0}}, "PBE0-D3(BJ) against ωB97M-V": {"on_each_member's_sign": {"agree": 3, "disagree": 0}, "on_each_pair's_order": {"agree": 3, "disagree": 0}, "mean_difference": 0.18, "mean_absolute_difference_as_percent_of_the_mean_size": 2.6, "mean_absolute_difference_in_changes_between_members_as_percent_of_their_mean_size": 6.9}, "r²SCAN-D4 against ωB97M-V": {"on_each_member's_sign": {"agree": 3, "disagree": 0}, "on_each_pair's_order": {"agree": 3, "disagree": 0}, "mean_difference": 0.55, "mean_absolute_difference_as_percent_of_the_mean_size": 7.9, "mean_absolute_difference_in_changes_between_members_as_percent_of_their_mean_size": 25.4}, "B2GP-PLYP-D3(BJ) against ωB97M-V": {"on_each_member's_sign": {"agree": 3, "disagree": 0}, "on_each_pair's_order": {"agree": 3, "disagree": 0}, "mean_difference": 0.163, "mean_absolute_difference_as_percent_of_the_mean_size": 3.9, "mean_absolute_difference_in_changes_between_members_as_percent_of_their_mean_size": 54.6}, "CCSD(T) against ωB97M-V": {"on_each_member's_sign": {"agree": 2, "disagree": 0}, "on_each_pair's_order": {"agree": 1, "disagree": 0}, "mean_difference": 0.24, "mean_absolute_difference_as_percent_of_the_mean_size": 3.6, "mean_absolute_difference_in_changes_between_members_as_percent_of_their_mean_size": 32.1}}}, {"quantity": "the adiabatic electron affinity, in eV", "methods_and_checks": ["Single points in PySCF, in a triple-zeta basis with diffuse functions (quadruple zeta for CCSD(T)), on ωB97X-D3(BJ) structures, with a shared spin–orbit shift and, unless the value is vertical, zero-point energy. A member may never have been made. Each ion has the lowest form that any start reached. Other isomers weren't searched for, and may lie lower. The check that follows covers only the members that are marked as within it. On 36 measured adiabatic electron affinities of transition metals' compounds (mostly oxides and carbonyls, with only two halides), ωB97M-V is off by a mean of 0.20 eV (9.8%), which passes the limit of 12% that was set beforehand, as do its trends."], "members": [{"member": "Fe(CO)2", "note": "The methods disagree on the spin of Fe(CO)2⁻: the quartet is lower in r²SCAN-D4, by up to 0.31 eV. The relaxed Fe(CO)2⁻ is taken as the doublet in every method. The double hybrid lies 0.72 eV outside the other functionals' range for this value. Either side may be wrong, as where one determinant describes a species badly. Its own record has more doubts.", "ωB97M-V": 0.87, "PBE0-D3(BJ)": 1.03, "B2GP-PLYP-D3(BJ)": 0.15, "CCSD(T)": 0.84}, {"member": "Fe(CO)2(NO)", "note": "The methods disagree on the spin of Fe(CO)2(NO)⁻: the triplet is lower in r²SCAN-D4, by up to 0.06 eV. The relaxed Fe(CO)2(NO)⁻ is taken as the singlet in every method. In ωB97M-V, Fe(CO)2(NO) is a mixture of spins (⟨S²⟩ is 1.94, against 0.75 for a pure doublet), and no energy is corrected for that. Its own record has more doubts.", "ωB97M-V": 1.66, "PBE0-D3(BJ)": 1.83, "r²SCAN-D4": 2.02, "B2GP-PLYP-D3(BJ)": 1.9, "CCSD(T)": 1.84}, {"member": "Fe(CO)2(NO)2", "note": "In ωB97M-V, Fe(CO)2(NO)2 is a mixture of spins (⟨S²⟩ is 1.84, against 0.00 for a pure singlet), and no energy is corrected for that. In ωB97M-V, Fe(CO)2(NO)2⁻ is a mixture of spins (⟨S²⟩ is 2.12, against 0.75 for a pure doublet), and no energy is corrected for that.", "ωB97M-V": 1.64, "PBE0-D3(BJ)": 1.78, "r²SCAN-D4": 1.95, "B2GP-PLYP-D3(BJ)": 1.94}]}, {"quantity": "the peak of the total cross section for ionisation by electrons, in Å²", "methods_and_checks": ["The binary-encounter-Bethe (BEB) model, on PySCF's Hartree–Fock orbitals with its threshold moved to DFT's ionisation energy, or on G₀W₀'s levels from ωB97X-D3(BJ). Both have core potentials beyond Ne. On 1 measured peak cross section of a transition metal's compound, BEB on Hartree–Fock's levels is off by 0.30 Å² (2.0%), but that is too few to judge."], "members": [{"member": "Fe(CO)2", "note": "In the reference determinant of CCSD(T), Fe(CO)2 is a mixture of spins (⟨S²⟩ is 2.26, against 2.00 for a pure triplet), which makes CCSD(T) and B2GP-PLYP-D3(BJ) less sure.", "BEB on Hartree–Fock's levels": 8.49, "BEB on G₀W₀'s levels": 10.9}, {"member": "Fe(CO)2(NO)", "note": "In ωB97M-V, Fe(CO)2(NO) is a mixture of spins (⟨S²⟩ is 1.94, against 0.75 for a pure doublet), and no energy is corrected for that.", "BEB on Hartree–Fock's levels": 10.4, "BEB on G₀W₀'s levels": 13.4}, {"member": "Fe(CO)2(NO)2", "note": "In ωB97M-V, Fe(CO)2(NO)2 is a mixture of spins (⟨S²⟩ is 1.84, against 0.00 for a pure singlet), and no energy is corrected for that.", "BEB on Hartree–Fock's levels": 12.6, "BEB on G₀W₀'s levels": 16.1}], "agreement": {"BEB on G₀W₀'s levels against BEB on Hartree–Fock's levels": {"on_each_member's_sign": {"agree": 3, "disagree": 0}, "on_each_pair's_order": {"agree": 3, "disagree": 0}, "mean_difference": 2.97, "mean_absolute_difference_as_percent_of_the_mean_size": 28.3, "mean_absolute_difference_in_changes_between_members_as_percent_of_their_mean_size": 26.5}}}, {"quantity": "the mean static electronic polarisability, in Å³", "methods_and_checks": ["ωB97M-V without its VV10 term, in PySCF, with all electrons in x2c-TZVPPall and diffuse functions. The polarisability is the electronic part alone, from the dipole in small static fields. The check that follows covers only the members that are marked as within it. On 16 measured polarisabilities (of hydrides, halides, three metallocenes and OsO4), ωB97M-V is off by a mean of 0.31 Å³ (3.6%), which passes the limit of 6% that was set beforehand, as do its trends."], "members": [{"member": "Fe(CO)2", "note": "In the reference determinant of CCSD(T), Fe(CO)2 is a mixture of spins (⟨S²⟩ is 2.26, against 2.00 for a pure triplet), which makes CCSD(T) and B2GP-PLYP-D3(BJ) less sure.", "ωB97M-V": 13.8}, {"member": "Fe(CO)2(NO)", "note": "In ωB97M-V, Fe(CO)2(NO) is a mixture of spins (⟨S²⟩ is 1.94, against 0.75 for a pure doublet), and no energy is corrected for that.", "ωB97M-V": 12.5}, {"member": "Fe(CO)2(NO)2", "note": "In ωB97M-V, Fe(CO)2(NO)2 is a mixture of spins (⟨S²⟩ is 1.84, against 0.00 for a pure singlet), and no energy is corrected for that.", "ωB97M-V": 14.5}]}]}